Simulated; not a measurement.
{"formula": "EuCuO2", "space_group": "R-3m", "property": "Mössbauer parameters", "of": {"nucleus": "151Eu"}, "method": {"name": "r²SCAN", "program": "dft", "known_error": "In our tests its isomer shifts missed 26 measured ones by 1.3 mm/s on average, of a range of 14."}, "notes": ["The parameters are for atoms at rest. Velocities are for the γ ray of 21.54 keV. They are calculated without the U, on the structure and in the magnetic order that r²SCAN+U gave. The coupling is eQVzz, for the ground level's tabulated quadrupole moment Q of +903 mb (Stone, IAEA, INDC(NDS)-0833, 2021).", "The isomer shift is against EuF₃, from the density at the nucleus by a straight line that is fitted to the measured shifts of 26 sites. It spreads the shifts of Eu(II) about half as widely again as they are measured. For Eu(III) it has held only in oxides and a fluoride. Beside Cl and Br, r²SCAN left that ion partly divalent, and its shift 4 mm/s too low. We haven't compared this nucleus's calculated couplings with measured ones.", "Spin–orbit coupling is left out, which can move the gradients at and beside Eu. In our tests it moved some heavy elements' by next to nothing, and Bi's in Bi₂Se₃ by over half.", "The gradients are those of the magnetic state, whose order, uneven filling of the orbitals or slight distortion can give a site a gradient or an asymmetry that the structure's symmetry forbids.", "In a metal, Eu that is really trivalent or of intermediate valence can come out too nearly divalent, with a shift that is several mm/s too low.", "The remaining notes are on the crystal's structure and ground state.", "r²SCAN can make the volume of a compound of divalent Eu 5% too small. It also binds trivalent Eu too weakly, by about 0.6 eV for each Eu atom beyond its usual error, in our test against measurement.", "r²SCAN+U can choose the wrong magnetic order, or give one to a crystal that really has none."], "caution": "The crystal's structure or ground state is in some doubt; see the notes after the results.", "values": {"sites": {"Eu": {"isomer_shift_mm_per_s": 0.0, "quadrupole_coupling_mm_per_s": null}}}, "structure": {"cell": {"a": 3.651, "c": 16.978}, "sites": [["Eu", "3a", 0, 0, 0], ["Cu", "3b", 0, 0, 0.5], ["O", "6c", 0, 0, 0.3934]], "relaxed_in": "r²SCAN+U (U = 3 eV on Cu)", "starting_structure": "a measured one from the Crystallography Open Database"}, "ground_state": {"method": "r²SCAN+U", "program": "dft", "energy_above_hull_meV_per_atom": 0, "magnetic_order": "ferromagnetic", "kind_of_order_is_decided_in_this_method": false}, "notes_on_the_results": {"notes": ["At Eu the calculation gives a quadrupole coupling eQVzz of +28.73 mm/s, from Vzz = +22.9 along c and η = 0, with Vzz in 10²¹ V/m².", "No quadrupole coupling is given as a value, since the f shell isn't half full, and this calculation can't be relied on for which of its orbitals are filled.", "No hyperfine field is given, since in our tests at Eu and Gd its contact part was 3 to 8 times the whole measured field.", "The remaining notes are on the crystal's structure and ground state.", "Its Eu has a moment of about 6 μB, which marks it as trivalent, or nearly so. The real trivalent ion has no moment in its ground state, since its orbital moment, which is left out here, cancels its spin. r²SCAN+U also puts its one empty majority-spin 4f level at or just above the Fermi level, which closes any real gap or makes it far too narrow.", "The magnetic order is undecided, since the lowest states are too close to rank with confidence.", "The gap depends on the order: in r²SCAN+U and on the same k-points, another state, with opposed spins and no net moment, has a gap of 0.28 eV.", "r²SCAN puts europium's filled 4f states too high, which often closes a gap, and then makes its magnetic order unreliable. In that functional the crystal's electrons nearly fill whole bands, so the real one may well be a semiconductor."]}, "run_times": {"this_property": ["r²SCAN single point (4 atoms, 196 k-points, spin-polarised): 5 s on 4 vCPUs (AMD EPYC).", "r²SCAN single point (4 atoms, 4,000 k-points, spin-polarised): 15 s on 16 vCPUs (AMD EPYC).", "r²SCAN single point with electric field gradients, 2 runs (4 atoms, spin-polarised): 51 s (6,912 k-points) and 1.7 min (16,384 k-points) on 16 vCPUs (AMD EPYC).", "Together these used 45 vCPU-minutes."]}}